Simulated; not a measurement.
{"formula": "Sc3AuAl3Ge2", "space_group": "P-62m", "property": "relaxed structure and formation energy", "method": {"name": "r²SCAN", "program": "our DFT code", "known_error": "On alloys and other crystals with few anions or none in our tests, it missed measured formation enthalpies by 0.05 eV per atom and volumes by 1.5% on average. Its competing phases and elements may have used any of our builds. Put on one zero, their energies agreed within 0.13 meV per atom in nine of ten, but about one magnetic run in fifty ended in another state."}, "notes": ["A learned potential took the relaxation's first steps, and DFT finished it. No distortion of lower symmetry was looked for, except any that an order of spins or orbitals brings, so the crystal may be unstable against one.", "The values with spin–orbit coupling rest on a further run, with no atom moved. All the others leave it out. In our tests on six compounds, our DFT code and VASP differed by 0.01 eV per atom on average in the coupling's effect on the formation energy.", "The hull is built from a list of measured and predicted phases of these elements, in the same method. Most of those were relaxed by a learned potential and then loosely by DFT, which in a few left the potential's cell as it was.", "In our tests the cohesive energies of 22 transition metals missed by 0.4 eV per atom on average, and a compound carries its elements' errors in proportion.", "The states at the Fermi level are averaged over about 0.1 eV.", "The formation energy is relative to hcp Sc (ferromagnetic in r²SCAN, unlike the real metal; the moments lower that metal by about 40 meV per Sc atom), fcc Au, fcc Al and diamond Ge.", "Our list of phases has no other structure of this formula, so none was compared."], "values": {"formation_energy_eV_per_atom": -0.731, "energy_above_hull_meV_per_atom": 0, "cohesive_energy_eV_per_atom": 4.51, "band_gap_eV": 0.0, "states_at_fermi_level_per_eV_per_atom": 0.6, "unenhanced_sommerfeld_coefficient_mJ_per_K2_per_mol_of_atoms": 1.41, "density_g_per_cm3": 5.76, "volume_Å3_per_atom": 17.87, "magnetic_order": "none", "formation_energy_with_spin_orbit_eV_per_atom": -0.743, "band_gap_with_spin_orbit_eV": 0.0, "states_at_fermi_level_with_spin_orbit_per_eV_per_atom": 0.59, "dimensions_of_bonding": 3, "is_polar": false, "nearest_neighbours_Å": {"Al–Ge": 2.61, "Au–Al": 2.62, "Sc–Au": 2.81}, "neighbours": {"Sc": "1 Au at 2.81 Å, 4 Ge at 2.88 Å, 6 Al (2 at 3.07 and 4 at 3.18 Å) and 4 Sc at 3.52 Å", "Au": "6 Al at 2.62 Å and 3 Sc at 2.81 Å", "Al": "2 Ge at 2.61 Å, 2 Au at 2.62 Å, 2 Al at 2.85 Å and 6 Sc (2 at 3.07 and 4 at 3.18 Å)", "Ge": "3 Al at 2.61 Å and 6 Sc at 2.88 Å"}, "shortest_distances_of_other_pairs_Å": {"Ge–Ge": 3.9}, "lowest_mixture_of_other_formulas": [{"formula": "Sc11Al2Ge8", "space_group": "I4/mmm", "share_of_atoms": 0.583, "formation_energy_eV_per_atom": -0.882, "structure_is_from": "the Materials Project"}, {"formula": "AuAl2", "space_group": "Fm-3m", "share_of_atoms": 0.312, "formation_energy_eV_per_atom": -0.483, "structure_is_from": "the Materials Project"}, {"formula": "ScAl3", "space_group": "Pm-3m", "share_of_atoms": 0.083, "formation_energy_eV_per_atom": -0.481, "structure_is_from": "the Materials Project"}, {"formula": "ScAuAl", "space_group": "P-62c", "share_of_atoms": 0.021, "formation_energy_eV_per_atom": -0.824, "structure_is_from": "the Materials Project"}], "energy_above_that_mixture_meV_per_atom": -8}, "structure": {"cell": {"a": 6.753, "c": 4.073}, "sites": [["Sc", "3f", 0.4165, 0, 0], ["Au", "1a", 0, 0, 0], ["Al", "3g", 0.7562, 0, 0.5], ["Ge", "2d", "1/3", "2/3", 0.5]], "relaxed_in": "r²SCAN", "before_relaxation": {"source": "a calculated one from the Open Quantum Materials Database", "space_group": "P-62m", "cell": {"a": 6.797, "c": 4.083}, "sites": [["Sc", "3f", 0.4171, 0, 0], ["Au", "1a", 0, 0, 0], ["Al", "3g", 0.7552, 0, 0.5], ["Ge", "2d", "1/3", "2/3", 0.5]]}}, "notes_on_the_results": {"notes": ["The relaxed crystal is itself among the listed phases, one from Alexandria.", "No lower state came from starting with parallel or opposed spins."]}, "run_times": {"relaxation_and_ground_state": ["The learned potential PET-MAD, first guess at the structure, which DFT may not use (9 atoms): 17 s on 4 vCPUs (AMD EPYC).", "Our DFT code, r²SCAN single point, 11 runs: from 9 s (9 atoms, 243 k-points, light settings) to 34 s (18 atoms, 135 k-points, spin-polarised, light settings) on 4 vCPUs (AMD EPYC), summing to 3.1 min.", "Our DFT code, r²SCAN single point, 3 runs (18 atoms, spin-polarised, light settings): from 21 s (162 k-points) to 23 s (180 k-points) on 16 vCPUs (AMD EPYC), summing to 66 s.", "Our DFT code, r²SCAN relaxation (9 atoms, 324 k-points, 5 steps): 30 s on 4 vCPUs (AMD EPYC).", "Our DFT code, r²SCAN single point with band energies (9 atoms, 360 k-points, bands at 134 k-points): 10 s on 16 vCPUs (AMD EPYC).", "Our DFT code, r²SCAN single point with density of states (9 atoms, 175 k-points, 1,400-point k-mesh for the density of states): 17 s on 4 vCPUs (AMD EPYC).", "Our DFT code, r²SCAN+SOC single point with density of states (9 atoms, 175 k-points, 1,400-point k-mesh for the density of states): 22 s on 16 vCPUs (AMD EPYC).", "Together these used 43 vCPU-minutes."]}}